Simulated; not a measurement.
{"material": "amorphous Sb₄₄S₅₆", "nominal_atomic_percent": {"S": 56.0, "Sb": 44.0}, "how_its_cells_were_made": "A learned potential (a NEP) cooled 6 melts of about 100 atoms (starting temperature 1200 K) at 0.7 K/ps, under 0.3 GPa, and another, PET-MAD, annealed them. VASP, in r²SCAN+rVV10 without spin, then relaxed each glass's atoms and volume at 0 K. The melts were cooled under a load, which was chosen to bring six trial glasses near their measured densities. So fast a quench leaves more disorder than a real glass has, and the composition may really crystallise or unmix.", "cell": "Number 1 of 6. One cell's values scatter about the glass's.", "atoms_in_the_cell": {"S": 56, "Sb": 44}, "structure": {"method": "A learned potential's quench, last relaxed in r²SCAN+rVV10 by our DFT code.", "cubic_cell_side_angstrom": 14.157, "positions_angstrom": {"S": [[7.77, 9.48, 6.2], [11.79, 1.8, 10.33], [1.23, 5.09, 7.17], [6.11, 4.94, 12.95], [4.42, 2.26, 0.56], [11.0, 10.4, 11.66], [3.96, 5.13, 9.94], [13.61, 5.74, 12.79], [12.06, 5.9, 5.71], [1.33, 0.31, 0.81], [2.44, 11.08, 3.22], [8.62, 4.71, 1.59], [11.9, 6.23, 1.2], [6.36, 4.28, 4.88], [0.65, 8.18, 1.29], [11.12, 1.92, 6.64], [11.6, 12.68, 8.41], [6.6, 7.63, 0.99], [1.22, 2.99, 10.64], [11.63, 3.35, 3.27], [3.59, 2.19, 5.54], [8.97, 10.18, 0.73], [5.56, 14.15, 3.26], [1.88, 11.77, 13.78], [3.82, 12.6, 6.22], [12.74, 5.21, 9.5], [1.09, 8.03, 5.34], [13.25, 2.74, 13.71], [1.86, 0.02, 8.6], [12.33, 10.03, 2.03], [5.5, 10.87, 1.34], [10.31, 6.86, 11.95], [4.04, 11.94, 10.65], [6.53, 7.57, 9.74], [11.53, 9.54, 5.88], [3.03, 8.61, 9.36], [7.26, 11.1, 9.35], [9.02, 4.77, 7.51], [0.28, 11.5, 10.44], [13.49, 8.25, 10.51], [9.6, 7.96, 3.43], [0.27, 11.64, 6.35], [8.34, 3.85, 10.64], [4.94, 6.91, 6.7], [6.17, 2.21, 8.04], [3.89, 7.82, 3.11], [2.78, 6.95, 12.79], [7.61, 13.38, 6.7], [0.54, 4.97, 3.45], [7.32, 13.77, 0.25], [11.9, 14.13, 1.71], [4.56, 1.87, 11.1], [9.91, 1.71, 13.42], [11.64, 13.06, 4.79], [10.32, 8.95, 8.87], [0.3, 1.02, 4.41]], "Sb": [[3.26, 9.59, 1.46], [12.75, 10.57, 7.92], [6.04, 1.93, 5.52], [6.28, 13.49, 8.8], [0.67, 13.92, 10.77], [3.09, 13.45, 12.37], [3.97, 3.73, 12.7], [0.68, 6.18, 10.65], [2.95, 0.47, 3.87], [10.08, 11.83, 13.48], [2.28, 5.91, 5.03], [8.81, 4.6, 5.04], [13.49, 2.96, 8.97], [6.39, 7.9, 3.46], [3.74, 9.55, 11.49], [6.49, 10.8, 3.63], [6.21, 5.19, 1.24], [12.87, 14.07, 6.66], [7.71, 2.02, 12.25], [9.13, 8.85, 11.03], [2.23, 11.81, 8.01], [5.2, 8.91, 8.12], [2.23, 2.42, 1.75], [7.42, 12.23, 12.44], [3.92, 10.4, 5.06], [12.35, 8.04, 12.78], [8.86, 11.38, 7.5], [13.25, 0.34, 13.85], [3.31, 2.88, 9.19], [12.93, 7.72, 2.92], [10.1, 10.35, 2.96], [10.01, 1.94, 4.47], [8.52, 14.04, 10.52], [9.73, 8.0, 6.61], [1.38, 6.05, 0.3], [5.99, 5.5, 8.49], [13.76, 6.97, 7.1], [9.51, 6.98, 1.05], [5.01, 13.48, 1.03], [11.32, 3.32, 12.25], [1.02, 10.01, 12.29], [8.72, 2.58, 8.57], [13.57, 13.17, 3.23], [13.23, 3.75, 5.07]]}}, "density": {"method": "The volume that VASP's r²SCAN+rVV10 gave after the learned potential's quench.", "known_error": "It was about 4% under the measured density in 32 chalcogenide glasses and films.", "g_per_cm3": 4.19}, "thermal_conductivity": {"method": "Calculated by the harmonic theory of Allen and Feldman, in r²SCAN+rVV10 without spin, by our plane-wave PAW DFT code. That relaxed the cell's atoms again at its volume, to 0.003 eV/Å, and found its force constants by perturbation theory, at 300 eV and Γ. They were interpolated to 4×4×4 wavevectors, with the long-ranged forces of the Born charges. A mode's diffusivity sums its couplings to the others by the heat flux, and we gave that sum's delta function a Gaussian's standard deviation of 0.45 meV, which is four spacings of the lower half of the modes. The modes have Bose–Einstein statistics, and the structure is frozen at every temperature. Anharmonicity, the long free paths of sound waves, any electrons' heat and a film's interfaces are left out.", "known_error": "It usually reads low, and it failed its check on changes. For about 35 chalcogenide glasses and films at room temperature, it gave a median of about 0.75 of the measured value, and 0.6 to 1.15 for eight in ten. Most bulk selenides read about 0.7, as did Ge₂Sb₂Te₅, the best-measured film, while one laboratory's films and two Te-rich glasses mostly read high. It followed the changes among bulk Ge–Ga–Se glasses, but among like tellurides it did worse than assuming none. Other temperatures are unchecked, and many such glasses soften or crystallise below 600 K.", "cautions": ["Some of these results are doubtful; see the notes after them."], "at_300_k_w_per_m_k": 0.204, "along_x_y_and_z_at_300_k_w_per_m_k": [0.193, 0.205, 0.213], "by_temperature_w_per_m_k": {"100 K": 0.161, "150 K": 0.182, "200 K": 0.194, "250 K": 0.2, "300 K": 0.204, "400 K": 0.208, "500 K": 0.21, "600 K": 0.211}, "notes_on_the_results": {"cautions": ["In this cell, some interpolated modes away from Γ are imaginary, and are left out."]}}, "dielectric_response": {"method": "Perturbation theory in r²SCAN+rVV10 by our DFT code, on one shifted k-point, with the ions' part from the harmonic modes at Γ. One soft mode can dominate that part in a cell.", "known_error": "These weren't checked against measurements, and defect levels in a quenched cell's gap can inflate them. In 99 chalcogenide cells the electronic constant was a median 6% above that of a method in VASP, and the static one 9%.", "electronic_dielectric_constant": 8.44, "static_dielectric_constant": 25.4, "mean_born_charges_e": {"S": -2.19, "Sb": 2.78}}, "run_times": ["r²SCAN+rVV10 relaxation, perturbation theory with a field and Allen–Feldman sums in our DFT code (100 atoms): 679 s on 16 vCPUs (AMD EPYC)."]}